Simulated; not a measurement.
{"formula": "BiB3O6", "space_group": "C2", "property": "the thermal expansion, the Grüneisen parameter, and the volume and bulk modulus when warm", "method": {"name": "quasi-harmonic phonons, starting from the crystal as relaxed in r²SCAN", "program": "The DFT code; the learned potential PET-OMAD; the learned potential PET-MAD; the learned potential PET-OMat", "settings": {"functional": "PBEsol", "axes": false}, "run_in": "PBEsol", "by_quantity": ["bulk modulus: PBEsol, Reuss's bound at 300 K, on the crystal relaxed again in that", "Grüneisen parameter: PBEsol, quasi-harmonic to first order, at 300 K, on the crystal relaxed again in that", "heat capacity: PBEsol, quasi-harmonic to first order, at constant pressure, with the electrons' part, if any, at 300 K, on the crystal relaxed again in that", "linear thermal expansion: PBEsol, quasi-harmonic to first order, at 300 K, on the crystal relaxed again in that; a mean over directions", "mean linear thermal expansion: PBEsol, quasi-harmonic to first order, on the crystal relaxed again in that; a mean over directions"], "in_general": "Phonons at a few wavevectors are calculated with the crystal pulled and pushed, after relaxing it in the chosen functional. Grüneisen's relation gives the expansion, at the volume of 0 K. Further anharmonicity and magnetic disorder are left out. For 50 simple crystals at 300 K, PBEsol and r²SCAN were typically 5–10% off measurement, and one time in ten a quarter off (Adachi, 2009; Corruccini and Gniewek, 1961; others). The DFT code gives the forces and stresses. Our own scripts take the compliance and the phonons by finite differences, and sum over the modes. Learned potentials, on structures that they relaxed, usually guide the choice of wavevectors and swelling.", "caveats": ["Learned potentials only chose its wavevectors and screened its stability.", "This first-order formula was chosen here over the full quasi-harmonic one because it matched measured expansions better, and this crystal may have been among those compared."]}, "caution": "Some of these results are doubtful; see the notes after them.", "values": {"mean_linear_thermal_expansion_at_300_K_by_PBEsol_in_10⁻⁶/K": 7.2, "mean_linear_thermal_expansion_from_300_to_1000_K_by_PBEsol_in_10⁻⁶/K": 9.0, "mean_Grüneisen_parameter_at_300_K_by_PBEsol": 0.26, "thermal_pressure_coefficient_at_300_K_by_PBEsol_in_MPa/K": 0.53, "Reuss_bulk_modulus_at_300_K_by_PBEsol_in_GPa": "25.6 (and 22.1 at 0 K without vibrations)", "heat_capacity_at_constant_pressure_at_300_K_by_PBEsol_in_J/(K·mol_of_atoms)": 14.4, "volume_at_300_K_with_vibrations_by_PBEsol_in_Å³_per_atom": "11.83 (and 11.66 without them)", "mean_linear_thermal_expansion_at_300_K_in_the_full_quasi-harmonic_approximation_by_PBEsol_in_10⁻⁶/K": 7.0, "share_of_the_positive_part_of_the_expansion_at_300_K_that_modes_with_a_negative_Grüneisen_parameter_cancel_by_PBEsol_in_%": 15}, "structure": {"cell": {"a": 7.09, "b": 5.077, "c": 6.545, "beta": 105.25}, "sites": [["Bi", "2a", 0, 0, 0], ["B", "2b", 0, 0.7144, 0.5], ["B", "4c", 0.2485, 0.5585, 0.3052], ["O", "4c", 0.0927, 0.8894, 0.6829], ["O", "4c", 0.1477, 0.5486, 0.4519], ["O", "4c", 0.2084, 0.7034, 0.1227]], "relaxed_in": "r²SCAN", "starting_structure": "a measured one from the Crystallography Open Database"}, "notes_on_the_results": {"notes": ["Thermal expansion, quasi-harmonic to first order, in the DFT code with PBEsol, after relaxing the crystal again in that method, to 11.66 Å³ per atom. The phonons are frozen waves at 7 special wavevectors, in supercells of up to 40 atoms, with the crystal pulled and pushed by up to 0.8%. As a check, a set that samples the zone more coarsely (2 special wavevectors, in supercells of up to 40 atoms) gives a mean coefficient of 7.2 × 10⁻⁶/K and a mean Grüneisen parameter of 0.26. Both sets were chosen by the learned potentials PET-OMAD and PET-MAD, which give −1.1 and 3.1 × 10⁻⁶/K for the mean coefficient, on structures that the potentials relaxed and DFT didn't.", "At 300 K the mean linear coefficient is 7.2 × 10⁻⁶/K. The mean coefficient is 4.0 at 100 K, 6.1 at 200 K, 8.0 at 400 K, 8.6 at 500 K, 9.3 at 700 K, 9.8 at 1000 K and 10.0 at 1300 K, and averages 9.0 from 300 to 1000 K. The modes and the stiffness are kept as at 0 K, so a real crystal's coefficient usually rises further when hot.", "At 300 K the coefficient is the mean Grüneisen parameter, 0.26, times the heat capacity, 2.03 J/(K cm³), over three times the bulk modulus, 24.6 GPa by Reuss's bound, all at the volume that zero-point motion gives at 0 K. The first two multiply to the thermal pressure coefficient, by which the pressure rises at fixed volume: 0.53 MPa/K. The full quasi-harmonic approximation, which lets the crystal soften as it swells and here, as a simplification, takes each frequency as a straight line in the strain, gives 7.0 × 10⁻⁶/K, and in insulators tends to overshoot.", "The lowest third of the modes, at 149 cm⁻¹ on average and with 62% of their kinetic energy on O, have a Grüneisen parameter of 0.38, and add 5.7 × 10⁻⁶/K to the mean coefficient. For the middle third (524 cm⁻¹, 71% on O) those are 0.10 and 0.9, and for the highest (1094 cm⁻¹, 53% on B) 0.19 and 0.5. In the coarser set of wavevectors the parameters differ from these by up to 0.01, and the frequencies by up to 1%. Modes with a negative Grüneisen parameter cancel 15% of what the rest adds. In the coarser set that share is 22%.", "Zero-point motion changes the static crystal's volume by +1.09%, and warming to 300 K by a further +0.41%, which makes 11.83 Å³ per atom. That takes the bulk modulus from the static crystal's 22.1 GPa to 25.6. The heat capacity at 300 K is 14.4 J/(K·mol of atoms) at constant volume, and 14.4 at constant pressure.", "The calculated modes' frequencies follow, in cm⁻¹ at the volume of 0 K, with each one's Grüneisen parameter under an even pressure in brackets. At q = (1/4, 1/4, 1/4), which stands for 12.5% of the zone: 31 (0.41), 58 (0.16), 83 (0.68), 107 (1.64), 142 (0.09), 161 (−0.03), 180 (0.29), 185 (0.31), 204 (0.39), 260 (0.67), 311 (0.37), 359 (−0.04), 388 (0.39), 451 (0.19), 538 (0.17), 600 (0.14), 629 (−0.24), 638 (−0.17), 644 (0.21), 681 (0.15), 713 (0.19), 844 (0.18), 930 (0.16), 953 (0.25), 1058 (0.18), 1116 (0.19), 1190 (0.24), 1243 (0.23), 1397 (0.12), 1470 (0.08). At q = (1/4, 1/4, −1/4), which stands for 12.5% of the zone: 32 (1.39), 64 (0.36), 92 (0.96), 108 (0.65), 150 (0.19), 160 (0.21), 173 (0.06), 187 (0.13), 221 (0.64), 261 (0.62), 309 (0.40), 358 (−0.11), 388 (0.29), 439 (0.29), 546 (0.19), 596 (0.14), 627 (−0.25), 638 (−0.18), 645 (0.28), 682 (0.13), 722 (0.17), 834 (0.13), 926 (0.20), 952 (0.25), 1054 (0.18), 1127 (0.19), 1184 (0.25), 1228 (0.25), 1422 (0.11), 1472 (0.08). At q = (1/2, 0, 1/4), which stands for 12.5% of the zone: 65 (0.46), 81 (0.26), 82 (0.83), 98 (0.59), 135 (0.03), 170 (0.26), 175 (0.13), 195 (0.58), 230 (0.66), 262 (0.78), 345 (−0.02), 353 (0.02), 400 (0.30), 472 (0.19), 534 (0.15), 585 (0.23), 608 (0.14), 627 (−0.28), 650 (−0.08), 667 (0.05), 734 (0.15), 845 (0.29), 902 (0.16), 947 (0.24), 1068 (0.14), 1133 (0.22), 1184 (0.26), 1258 (0.25), 1388 (0.15), 1482 (0.10). At q = (1/2, 0, −1/4), which stands for 12.5% of the zone: 67 (0.47), 74 (−0.81), 96 (1.20), 107 (0.07), 125 (0.31), 169 (0.22), 172 (−0.18), 203 (0.52), 235 (0.77), 268 (0.68), 350 (0.33), 354 (−0.33), 415 (0.32), 453 (0.27), 533 (0.15), 585 (0.25), 604 (0.12), 629 (−0.28), 646 (−0.05), 662 (0.03), 752 (0.13), 833 (0.20), 901 (0.17), 940 (0.24), 1067 (0.14), 1137 (0.21), 1209 (0.27), 1217 (0.26), 1409 (0.16), 1483 (0.12). At q = (3/4, 1/4, 1/4), which stands for 12.5% of the zone: 65 (−1.14), 83 (0.71), 96 (0.40), 107 (0.41), 118 (0.49), 170 (0.61), 189 (0.24), 200 (0.32), 235 (0.76), 275 (0.36), 349 (−0.08), 377 (0.23), 452 (0.18), 494 (0.13), 523 (0.17), 540 (0.09), 581 (0.25), 629 (−0.27), 643 (0.03), 652 (−0.13), 756 (0.19), 830 (0.16), 890 (0.25), 940 (0.22), 1074 (0.13), 1149 (0.22), 1186 (0.28), 1253 (0.24), 1397 (0.15), 1471 (0.09). At q = (3/4, 1/4, −1/4), which stands for 12.5% of the zone: 65 (−1.07), 77 (0.37), 92 (0.07), 104 (0.87), 124 (0.15), 168 (0.47), 181 (0.24), 210 (0.40), 237 (0.71), 278 (0.33), 349 (0.00), 385 (0.22), 462 (0.19), 488 (0.13), 516 (0.20), 537 (0.08), 583 (0.22), 629 (−0.21), 637 (0.09), 649 (−0.22), 763 (0.18), 830 (0.17), 895 (0.22), 930 (0.23), 1076 (0.14), 1148 (0.22), 1202 (0.27), 1236 (0.26), 1401 (0.16), 1470 (0.09). At q = (0, 1/2, 1/4), which stands for 25.0% of the zone: 59 (−0.51), 71 (0.76), 84 (0.17), 109 (0.78), 131 (0.26), 177 (0.25), 187 (0.40), 197 (0.26), 218 (0.76), 255 (0.53), 354 (0.13), 355 (−0.01), 404 (0.30), 462 (0.19), 539 (0.13), 580 (0.22), 599 (0.08), 629 (−0.23), 644 (−0.26), 669 (0.23), 749 (0.23), 823 (0.09), 920 (0.28), 933 (0.20), 1075 (0.15), 1129 (0.21), 1192 (0.27), 1247 (0.22), 1402 (0.12), 1459 (0.08). Here q is in the reciprocal axes of the conventional cell.", "In DFT the crystal is stable at the wavevectors that were calculated, near the volume that zero-point motion gives it, and hasn't been tested elsewhere. It is stable throughout the zone in the learned potentials PET-OMAD, PET-MAD and PET-OMat, on structures that the potentials relaxed and DFT didn't. Left out are defects, melting and other changes of phase, and any anharmonicity beyond the modes' shift with strain."]}, "run_times": {"this_calculation": ["PBEsol single point, 402 runs: from 2 s (10 atoms, 96 k-points) to 45 s (40 atoms, 24 k-points) on 4 vCPUs, summing to 2.6 h.", "PBEsol single point, 60 runs (40 atoms, 3×3×3 k-mesh): 5 to 14 s each on 16 vCPUs, summing to 7.1 min.", "PBEsol relaxation (10 atoms, 96 k-points, 14 steps): 33 s on 4 vCPUs (AMD EPYC).", "The learned potential PET-OMAD, relaxation, and quasi-harmonic phonons in supercells (10-atom unit cell): 1.9 min on 4 vCPUs (AMD EPYC).", "The learned potential PET-MAD, relaxation, and quasi-harmonic phonons in supercells (10-atom unit cell): 2.8 min on 4 vCPUs (AMD EPYC).", "The learned potential PET-OMat, relaxation, and quasi-harmonic phonons in supercells (10-atom unit cell): 1.8 min on 4 vCPUs (AMD EPYC).", "Together these used 13 vCPU-hours."]}}